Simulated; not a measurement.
{"formula": "Cu10Mn2Sb4S13", "space_group": "I-42m", "property": "Mössbauer parameters", "of": {"nucleus": "121Sb"}, "method": {"name": "r²SCAN", "program": "dft", "known_error": "In our tests its isomer shifts missed 16 measured ones by 0.5 mm/s on average, and its quadrupole couplings missed 83 measured ones of various elements, three of them Sb's, by 10% in the median."}, "notes": ["The parameters are for atoms at rest. Velocities are for the γ ray of 37.13 keV. The coupling is eQVzz, for the ground level's tabulated quadrupole moment Q of −543 mb (Stone, IAEA, INDC(NDS)-0833, 2021).", "The hyperfine field rests on the calculated magnetic order, leaves out its orbital and dipolar parts, and isn't given as a value. At Sb in Pd₂MnSb it was 15% too large (Phys. Rev. C 13, OSTI 7362589).", "The isomer shift is against InSb, from the density at the nucleus by a straight line that is fitted to the measured shifts of 16 sites. In our tests that line put InSb itself at +0.47 mm/s, and not at zero. How well it ranks similar crystals hasn't been tested.", "Spin–orbit coupling is left out, which can move the gradients at and beside Sb. In our tests it moved some heavy elements' by next to nothing, and Bi's in Bi₂Se₃ by over half.", "The gradients are those of the magnetic state, whose order, uneven filling of the orbitals or slight distortion can give a site a gradient or an asymmetry that the structure's symmetry forbids.", "The remaining notes are on the crystal's structure and ground state.", "r²SCAN can choose the wrong magnetic order, or give one to a crystal that really has none."], "caution": "The crystal's structure or ground state is in some doubt; see the notes after the results.", "values": {"sites": {"Sb": {"isomer_shift_mm_per_s": -2.69, "quadrupole_coupling_mm_per_s": 11.13, "Vzz_1e21_V_per_m2": -25.4, "asymmetry": 0.27, "Vzz_axis": "at 57° to its shortest bond (to S)", "contact_hyperfine_field_T": null}}}, "structure": {"cell": {"a": 10.282, "c": 10.609}, "sites": [["Cu", "4d", 0, 0.5, 0.25], ["Cu", "8f", 0.2226, 0, 0], ["Cu", "8g", 0.2558, 0, 0.5], ["Mn", "4e", 0, 0, 0.2252], ["Sb", "8i", 0.228, 0.228, 0.2394], ["S", "2a", 0, 0, 0], ["S", "8i", 0.1218, 0.1218, 0.6281], ["S", "16j", 0.1125, 0.3642, 0.8836]], "relaxed_in": "r²SCAN", "starting_structure": "a calculated one from the Materials Project"}, "ground_state": {"method": "r²SCAN", "program": "dft", "energy_above_hull_meV_per_atom": 47, "magnetic_order": "antiferromagnetic"}, "notes_on_the_results": {"notes": ["At Sb the calculation gives a contact hyperfine field of size 32.5 T.", "By Löwdin's projections, Sb's valence shell holds 1.74 s and 2.68 p electrons, of which the p orbital along the axis of Vzz holds 1.12 electrons, and the two across it 0.78 each on average. These counts move charge from anions to cations, so they compare only between sites with like neighbours, and to about 0.03 electron. In our tests such counts followed large changes of a gradient, but not always those of about 10%. In a few test crystals an s electron was worth about −19 mm/s of shift, and a p electron +1.", "The remaining notes are on the crystal's structure and ground state.", "Without a U, the gap in r²SCAN of a compound with moments on an open d shell can be several times too narrow."]}, "run_times": {"this_property": ["r²SCAN single point with electric field gradients (29 atoms, 72 k-points, spin-polarised): 84 s on 16 vCPUs (AMD EPYC).", "r²SCAN single point (29 atoms, 72 k-points, spin-polarised): 2.1 min on 16 vCPUs (AMD EPYC).", "Together these used 56 vCPU-minutes."]}}